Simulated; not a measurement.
{"formula": "La2Rh5Cu5", "space_group": "Pmmm", "property": "electric field gradients and quadrupole couplings", "method": {"name": "r²SCAN", "program": "dft", "known_error": "In our tests on 74 crystals, 83 quadrupole couplings of various elements lay typically 10% from the measured ones, and within 25% four times in five, though small ones can be far off."}, "notes": ["The gradients are for atoms at rest. Vzz is the tensor's principal value of largest size. A coupling is the size of eQVzz/h, for the isotope's tabulated quadrupole moment Q (Stone, IAEA, INDC(NDS)-0833, 2021). A site's number counts its element's sites in the structure's order."], "caution": "Some of these results are doubtful; see the notes after them.", "values": {"sites": {"La1": {"Vzz_1e21_V_per_m2": -6.32, "asymmetry": 0.72, "isotope": "139La", "quadrupole_coupling_size_MHz": 31.5, "highest_NQR_line_MHz": 6.38}, "La2": {"Vzz_1e21_V_per_m2": 7.17, "asymmetry": 0.05, "isotope": "139La", "quadrupole_coupling_size_MHz": 35.7, "highest_NQR_line_MHz": 7.65}, "Rh1": {"Vzz_1e21_V_per_m2": -5.2, "asymmetry": 0.88}, "Rh2": {"Vzz_1e21_V_per_m2": -7.28, "asymmetry": 0.66}, "Cu1": {"Vzz_1e21_V_per_m2": -5.71, "asymmetry": 0.61, "Vzz_axis": "along c", "isotope": "63Cu", "quadrupole_coupling_size_MHz": 30.4, "highest_NQR_line_MHz": 16.1}, "Cu2": {"Vzz_1e21_V_per_m2": -4.27, "asymmetry": 0.02, "Vzz_axis": "along a", "isotope": "63Cu", "quadrupole_coupling_size_MHz": 22.7, "highest_NQR_line_MHz": 11.4}, "Cu3": {"Vzz_1e21_V_per_m2": -5.13, "asymmetry": 0.06, "Vzz_axis": "along a", "isotope": "63Cu", "quadrupole_coupling_size_MHz": 27.3, "highest_NQR_line_MHz": 13.7}}}, "structure": {"cell": {"a": 4.039, "b": 5.366, "c": 9.004}, "sites": [["La", "1a", 0, 0, 0], ["La", "1g", 0, 0.5, 0.5], ["Rh", "1d", 0.5, 0, 0.5], ["Rh", "4v", 0.5, 0.2523, 0.246], ["Cu", "1f", 0.5, 0.5, 0], ["Cu", "2q", 0, 0, 0.3326], ["Cu", "2r", 0, 0.5, 0.1635]], "relaxed_in": "r²SCAN", "starting_structure": "a calculated one from the Alexandria database"}, "ground_state": {"method": "r²SCAN", "program": "dft", "energy_above_hull_meV_per_atom": 9, "magnetic_order": "none"}, "notes_on_the_results": {"notes": ["By Löwdin's projections, Cu1's d orbitals hold 9.72 electrons, and dxy + dx²−y² − (dxz + dyz)/2 − dz² is +0.04, with z along the axis of Vzz; Cu2's d orbitals hold 9.66 electrons, and dxy + dx²−y² − (dxz + dyz)/2 − dz² is +0.07, with z along the axis of Vzz; Cu3's d orbitals hold 9.69 electrons, and dxy + dx²−y² − (dxz + dyz)/2 − dz² is +0.05, with z along the axis of Vzz. These counts move charge from anions to cations, so they compare only between sites with like neighbours, and to about 0.03 electron. A positive imbalance makes Vzz more positive, but uneven p orbitals, which aren't counted, often outweigh it.", "At La1, La2, Rh1 and Rh2, a coarser mesh of k-points may change the gradient by up to a quarter, or by 0.04 × 10²¹ V/m² where it is small.", "Where the asymmetry is near 1, Vzz's sign and axis say little."]}, "run_times": {"this_property": ["r²SCAN single point with electric field gradients (12 atoms, 960 k-points): 25 s on 16 vCPUs (AMD EPYC).", "r²SCAN single point with electric field gradients (12 atoms, 432 k-points): 57 s on 4 vCPUs (AMD EPYC).", "r²SCAN single point (12 atoms, 432 k-points): 70 s on 4 vCPUs (AMD EPYC).", "Together these used 15 vCPU-minutes."]}}